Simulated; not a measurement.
{"formula": "Hf2Ta3Si4", "space_group": "P2_1/c", "property": "electric field gradients and quadrupole couplings", "method": {"name": "r²SCAN", "program": "dft", "known_error": "In our tests on 74 crystals, 83 quadrupole couplings of various elements lay typically 10% from the measured ones, and within 25% four times in five, though small ones can be far off."}, "notes": ["The gradients are for atoms at rest. Vzz is the tensor's principal value of largest size. A coupling is the size of eQVzz/h, for the isotope's tabulated quadrupole moment Q (Stone, IAEA, INDC(NDS)-0833, 2021). A site's number counts its element's sites in the structure's order.", "Spin–orbit coupling is left out, which can move the gradients at and beside Hf and Ta. In our tests it moved some heavy elements' by next to nothing, and Bi's in Bi₂Se₃ by over half."], "structure": {"cell": {"a": 6.822, "b": 6.818, "c": 6.663, "beta": 109.4}, "sites": [["Hf", "4e", 0.3127, 0.1701, 0.4401], ["Ta", "2a", 0, 0, 0], ["Ta", "4e", 0.2492, 0.6776, 0.2539], ["Si", "4e", 0.0115, 0.1263, 0.6298], ["Si", "4e", 0.4239, 0.5333, 0.6444]], "relaxed_in": "r²SCAN", "starting_structure": "a calculated one from the Alexandria database"}, "values": {"sites": {"Hf": {"Vzz_1e21_V_per_m2": 6.89, "asymmetry": 0.5, "Vzz_axis": "at 75° to its shortest bond (to Si)", "isotope": "177Hf", "quadrupole_coupling_size_MHz": 561, "highest_NQR_line_MHz": 117}, "Ta1": {"Vzz_1e21_V_per_m2": 13.3, "asymmetry": 0.22, "isotope": "181Ta", "quadrupole_coupling_size_MHz": 1020, "highest_NQR_line_MHz": 217}, "Ta2": {"Vzz_1e21_V_per_m2": 10.4, "asymmetry": 0.76, "isotope": "181Ta", "quadrupole_coupling_size_MHz": 795, "highest_NQR_line_MHz": 160}, "Si1": {"Vzz_1e21_V_per_m2": 2.61, "asymmetry": 0.72}, "Si2": {"Vzz_1e21_V_per_m2": -3.2, "asymmetry": 0.48}}}, "ground_state": {"method": "r²SCAN", "program": "dft", "energy_above_hull_meV_per_atom": 0, "magnetic_order": "none"}, "notes_on_the_results": {"notes": ["At Ta1, Ta2, Si1 and Si2, a coarser mesh of k-points may change the gradient by up to a quarter, or by 0.04 × 10²¹ V/m² where it is small."]}, "run_times": {"this_property": ["r²SCAN single point with electric field gradients, 2 runs (18 atoms): 19 s (336 k-points) and 39 s (640 k-points) on 16 vCPUs (AMD EPYC)."]}}